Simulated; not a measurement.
{"formula": "TaNiPd", "space_group": "Cmcm", "property": "plasma frequency and Fermi velocity", "method": {"name": "r²SCAN", "program": "The DFT code and BoltzTraP2 26.3.1", "known_error": "In our tests on 28 metals, its plasma frequencies missed the measured ones by 13% in the median and were mostly too high, most of all in the magnets Fe and FeSn, at 1.7 and 2.6 times the measured."}, "notes": ["BoltzTraP2 interpolated the bands from 1065 irreducible k-points. The sums over the Fermi surface are at 300 K, without spin–orbit coupling. The plasma frequency is Drude's, unscreened. All electrons are taken to have one mean free path λ, which isn't calculated. Correlations that make electrons heavier are left out."], "values": {"plasma_frequency_eV": 4.34, "rms_fermi_velocity_1e5_m_per_s": 4.11, "resistivity_times_mean_free_path_1e-16_ohm_m2": 11.1, "lowest_plasma_frequency_eV": 2.72, "highest_plasma_frequency_eV": 5.97, "resistivity_times_mean_free_path_along_best_axis_1e-16_ohm_m2": 5.98, "resistivity_times_mean_free_path_along_worst_axis_1e-16_ohm_m2": 23.9}, "structure": {"cell": {"a": 2.834, "b": 13.736, "c": 4.356}, "sites": [["Ta", "4c", 0, 0.1018, 0.25], ["Ni", "4c", 0, 0.4477, 0.25], ["Pd", "4c", 0, 0.7813, 0.25]], "relaxed_in": "r²SCAN", "starting_structure": "a calculated one from the Alexandria database"}, "ground_state": {"method": "r²SCAN", "program": "dft", "energy_above_hull_meV_per_atom": 34, "magnetic_order": "none"}, "notes_on_the_results": {"notes": ["The plasma frequency is 5.97 eV along a, 3.67 along b and 2.72 along c, with a root mean square of 4.34. On their own k-mesh, these sums have 0.60 states per eV and atom at the Fermi level.", "The resistivity times λ is 5.98 × 10⁻¹⁶ Ω m² along a, 16.4 along b and 23.9 along c, with a harmonic mean of 11.1."]}, "run_times": {"this_property": ["r²SCAN single point with band energies, 3 runs (6 atoms, 560 k-points): from 17 s (bands at 170 k-points) to 27 s (bands at 320 k-points) on 4 vCPUs (AMD EPYC), summing to 67 s.", "r²SCAN single point with band energies, 2 runs (6 atoms, 560 k-points): 8 s (bands at 399 k-points) and 8 s (bands at 1,065 k-points) on 16 vCPUs (AMD EPYC).", "BoltzTraP2, band interpolation and Boltzmann transport, 3 runs (6 atoms, 5 bands): from 4 s (170 irreducible k-points) to 11 s (1,065 irreducible k-points) on 4 vCPUs (AMD EPYC), summing to 21 s.", "Together these used 10 vCPU-minutes."]}}